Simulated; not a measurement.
{"formula": "LaCuMgFeO6", "space_group": "Pc", "property": "band gap", "method": {"name": "HSE06, without phonons or spin–orbit coupling", "program": "dft", "known_error": "In our tests on 44 magnetic insulators of 3d metals, HSE06 missed the measured gap, mostly an edge of absorption, by 0.7 eV on average, and was usually too wide."}, "notes": ["Whether the gap is direct is judged in the zone of the magnetic cell, which is twice as large as the crystal's primitive cell and folds its bands.", "HSE06 can hold up moments and open a false gap in a compound that is really a metal, as many with one d electron or a mixed valence are.", "The remaining notes are on the crystal's structure and ground state.", "r²SCAN binds monovalent Cu in oxides too weakly against divalent Cu and the metal, by about 0.1 eV for each Cu atom in our test against measurement. So it makes Cu₂O unstable against CuO and Cu, though the real one is stable.", "r²SCAN+U can choose the wrong magnetic order, or give one to a crystal that really has none."], "structure": {"cell": {"a": 5.151, "b": 5.313, "c": 9.404, "beta": 120.82}, "sites": [["La", "2a", 0, 0.2111, 0], ["Cu", "2a", 0.2471, 0.2445, 0.7509], ["Mg", "2a", 0.4349, 0.3065, 0.4888], ["Fe", "2a", 0.7262, 0.2595, 0.2488], ["O", "2a", 0.0447, 0.4784, 0.8111], ["O", "2a", 0.0997, 0.0441, 0.3033], ["O", "2a", 0.3968, 0.501, 0.1841], ["O", "2a", 0.4622, 0.0475, 0.6792], ["O", "2a", 0.5848, 0.2942, 0.028], ["O", "2a", 0.802, 0.2384, 0.4601]], "relaxed_in": "r²SCAN+U (U = 2.5 eV on Fe)", "starting_structure": "a calculated one from the Alexandria database"}, "values": {"band_gap_eV": 1.09, "gap_type": "direct", "least_direct_gap_eV": 1.09, "sizes_of_the_largest_moments_within_atomic_spheres_μB": {"Fe": 3.26}}, "ground_state": {"method": "r²SCAN+U", "program": "dft", "energy_above_hull_meV_per_atom": 128, "band_gap_eV": 0.22, "magnetic_order": "antiferromagnetic"}, "run_times": {"this_property": ["HSE06 single point (40 atoms, 16 k-points, spin-polarised): 3.0 min on 16 vCPUs (AMD EPYC).", "HSE06 single point with band energies (40 atoms, 16 k-points, bands at 5 k-points, spin-polarised): 2.0 min on 32 vCPUs (AMD EPYC).", "Together these used 1.9 vCPU-hours."]}}